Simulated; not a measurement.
{"formula": "Pt2Al3", "space_group": "P-3m1", "property": "surface energy and work function", "of": {"face": "(1 0 -1 0)", "terminations": ["Al, with PtAl at 1.21 Å beneath it as cut", "PtAl, with PtAl at 1.21 Å beneath it as cut"]}, "method": {"name": "r²SCAN on a slab", "program": "dft", "known_error": "In our r²SCAN tests, work functions were 0.2 eV too low on average and up to 0.7 (37 faces of 16 crystals), and five elements' mean surface energies within 21% of measurement; compounds' are untested."}, "notes": ["The surface stress is rough: in our test on one face of a metal, it went from 0.8 to 1.9 N/m with the mesh and the thickness.", "The cut breaks 22.9 Pt–Al (2.58 to 2.62 Å), 18.3 Al–Al (2.87 to 3.04 Å) and 4.6 Pt–Pt (2.98 Å) bonds per nm², for the two new faces together.", "The slab's two sides differ, so its energy and stress are their means, and any pair of numbers is in the order of the terminations.", "The slab is bare and stoichiometric. A learned potential (PET-OMat) chose its cut and starting positions, from which r²SCAN relaxed it, with its middle held. A reconstruction may have been missed, and no other thickness was tried.", "The values leave out spin–orbit coupling."], "caution": "The crystal's structure or ground state is in some doubt; see the notes after the results.", "values": {"mean_surface_energy_J_per_m2": 1.62, "work_function_eV": [3.91, 4.5], "mean_tensile_surface_stress_averaged_over_directions_N_per_m": 0.7, "outer_atoms_move_out_from_slab_middle_A": [{"Al": -0.05}, {"Pt": -0.18, "Al": -0.23}]}, "structure": {"cell": {"a": 4.208, "c": 5.196}, "sites": [["Pt", "2d", "1/3", "2/3", 0.1661], ["Al", "1a", 0, 0, 0], ["Al", "2d", "1/3", "2/3", 0.647]], "relaxed_in": "r²SCAN", "starting_structure": "a calculated one from the Materials Project", "slab": {"atoms": 20, "thickness_A": 14.6, "surface_cell": {"a": 4.21, "b": 5.2, "gamma": 90.0}}}, "ground_state": {"method": "r²SCAN", "program": "dft", "energy_above_hull_meV_per_atom": 0, "magnetic_order": "none"}, "notes_on_the_results": {"notes": ["Another cut of this face gives 1.62 J/m².", "The remaining notes are on the crystal's structure and ground state.", "Learned potentials relaxed some other structures of this formula and put them higher, and DFT didn't calculate them, so one may still be lower."]}, "run_times": {"this_property": ["The learned potential PET-OMat, first guess at the structure, which DFT may not use (5 atoms): 8 s on 4 vCPUs (Intel Xeon).", "The learned potential PET-OMat, screening and relaxations of candidate slabs, 3 runs (at most 112 atoms): from 29 s (1 face) to 3.0 min (13 faces) on 16 vCPUs (AMD EPYC), summing to 4.1 min.", "r²SCAN relaxation in a fixed cell, 4 runs (cell with vacuum): from 26 s (15 atoms, 81 k-points, 4 steps) to 2.6 min (40 atoms, 36 k-points, 4 steps) on 16 vCPUs (Intel Xeon), summing to 6.6 min.", "r²SCAN single point, 4 runs: from 33 s (25 atoms, 169 k-points, cell with vacuum) to 62 s (40 atoms, 78 k-points, cell with vacuum) on 16 vCPUs, summing to 3.2 min.", "r²SCAN single point, 4 runs: from 27 s (5 atoms, 13×13×13 k-mesh) to 87 s (5 atoms, 2,574 k-points) on 4 vCPUs, summing to 3.7 min.", "Together these used 4.0 vCPU-hours.", "These runs were for 4 cuts of its faces together."]}}